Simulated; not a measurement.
{"formula": "Tl2VBr5Cl", "space_group": "I4mm", "property": "electric field gradients and quadrupole couplings", "method": {"name": "r²SCAN+U+rVV10 (U = 1 eV on V)", "program": "dft", "known_error": "In our tests on 74 crystals, none a known magnet or with a U, 83 quadrupole couplings lay typically 10% from the measured ones, but small ones can be far off, and in four salts with nearly degenerate d orbitals Fe's Mössbauer splittings were mostly 1.6 to 3 times too large."}, "notes": ["The gradients are for atoms at rest. Vzz is the tensor's principal value of largest size. A coupling is the size of eQVzz/h, for the isotope's tabulated quadrupole moment Q (Stone, IAEA, INDC(NDS)-0833, 2021). A site's number counts its element's sites in the structure's order.", "Spin–orbit coupling is left out, which can move the gradients at and beside Tl. In our tests it moved some heavy elements' by next to nothing, and Bi's in Bi₂Se₃ by over half.", "We haven't compared a gradient at Tl with measurement, so the known error doesn't cover it.", "The gradients are those of the magnetic state, whose order, uneven filling of the orbitals or slight distortion can give a site a gradient or an asymmetry that the structure's symmetry forbids. Where it makes a site's atoms differ, the largest is given. An NQR line leaves out the hyperfine field of that order, which would split it.", "The remaining notes are on the crystal's structure and ground state.", "In our tests on five chlorides and bromides, the gap in r²SCAN with a U was up to 1.5 eV too narrow.", "r²SCAN+U+rVV10 can choose the wrong magnetic order, or give one to a crystal that really has none.", "A U can give moments to a compound with one d electron that really has none, as it does the metal SrVO₃, and VO₂, whose ions really pair."], "caution": "The crystal's structure or ground state is in some doubt; see the notes after the results.", "structure": {"cell": {"a": 7.41, "c": 9.347}, "sites": [["Tl", "4b", 0, 0.5, 0], ["V", "2a", 0, 0, 0.2532], ["Br", "2a", 0, 0, 0.9959], ["Br", "8c", 0.2397, 0.2397, 0.25], ["Cl", "2a", 0, 0, 0.493]], "relaxed_in": "r²SCAN+U+rVV10 (U = 1 eV on V)", "starting_structure": "a calculated one from the Alexandria database"}, "values": {"sites": {"Tl": {"Vzz_1e21_V_per_m2": -2.77, "asymmetry": 0.6}, "V": {"Vzz_1e21_V_per_m2": 5.47, "asymmetry": 0.0, "isotope": "51V", "quadrupole_coupling_size_MHz": 6.88, "highest_NQR_line_MHz": 1.47}, "Br1": {"Vzz_1e21_V_per_m2": 18.9, "asymmetry": 0.01, "isotope": "79Br", "quadrupole_coupling_size_MHz": 141, "highest_NQR_line_MHz": 70.5}, "Br2": {"Vzz_1e21_V_per_m2": 20.4, "asymmetry": 0.13, "isotope": "79Br", "quadrupole_coupling_size_MHz": 153, "highest_NQR_line_MHz": 76.5}, "Cl": {"Vzz_1e21_V_per_m2": 7.76, "asymmetry": 0.0, "Vzz_axis": "along c (towards a neighbouring V)", "isotope": "35Cl", "quadrupole_coupling_size_MHz": 15.3, "highest_NQR_line_MHz": 7.66}}}, "ground_state": {"method": "r²SCAN+U+rVV10", "program": "dft", "energy_above_hull_meV_per_atom": 23, "magnetic_order": "antiferromagnetic", "kind_of_order_is_decided_in_this_method": false}, "notes_on_the_results": {"notes": ["By Löwdin's projections, Cl's p orbital along the axis of Vzz holds 1.70 electrons, and the two across it 1.82 each on average. These counts move charge from anions to cations, so they compare only between sites with like neighbours, and to about 0.03 electron. In our tests an imbalance of under 0.2 electron followed the gradient poorly.", "The remaining notes are on the crystal's structure and ground state.", "The magnetic order is undecided, since the lowest states are too close to rank with confidence. The spins lie 7.0 Å or more apart and hardly couple, so they would be paramagnetic at all but the lowest temperatures.", "The gap depends on the order: in r²SCAN+U+rVV10 and on the same k-points, another state, with a net moment of 1.0 μB per formula unit, has a gap that is 0.14 eV narrower.", "The electrons with a U may settle in several states, and this is the lowest that a search found in this cell."]}, "run_times": {"this_property": ["r²SCAN+U+rVV10 single point with electric field gradients (18 atoms, 72 k-points, spin-polarised): 19 s on 16 vCPUs (AMD EPYC).", "r²SCAN+U+rVV10 single point (18 atoms, 72 k-points, spin-polarised): 50 s on 16 vCPUs (Intel Xeon).", "Together these used 18 vCPU-minutes."]}}